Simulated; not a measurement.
{"formula": "C8H4F6N4Zn", "space_group": "P6_4", "property": "band gap", "method": {"name": "HSE06, without phonons or spin–orbit coupling, but for the values that name the coupling", "program": "dft"}, "caution": "The crystal's structure or ground state is in some doubt; see the notes after the results.", "values": {"band_gap_eV": 5.7, "gap_type": "indirect", "valence_top_at": "L", "conduction_bottom_at": "Γ", "least_direct_gap_eV": 5.78, "least_direct_gap_at": "L", "band_gap_with_spin_orbit_eV": 5.7}, "structure": {"cell": {"a": 8.375, "c": 13.057}, "sites": [["Zn", "3b", 0.5, 0.5, 0.0009], ["C", "6c", 0.0375, 0.2491, 0.8147], ["C", "6c", 0.1115, 0.8583, 0.5633], ["C", "6c", 0.2413, 0.7226, 0.4908], ["C", "6c", 0.2903, 0.579, 0.465], ["N", "6c", 0.125, 0.4187, 0.7683], ["N", "6c", 0.1314, 0.7063, 0.5691], ["H", "6c", 0.0262, 0.8796, 0.6169], ["H", "6c", 0.0933, 0.8611, 0.7882], ["F", "6c", 0.17, 0.4513, 0.399], ["F", "6c", 0.1958, 0.5427, 0.0872], ["F", "6c", 0.1945, 0.7065, 0.2158]], "relaxed_in": "r²SCAN+rVV10", "starting_structure": "a measured one from the Crystallography Open Database"}, "ground_state": {"method": "r²SCAN+rVV10", "program": "dft", "energy_above_hull_meV_per_atom": 264, "band_gap_eV": 4.8, "magnetic_order": "none"}, "notes_on_the_results": {"notes": ["Spin–orbit coupling doesn't change the gap in r²SCAN on this structure, and so is taken not to change HSE06's.", "The remaining notes are on the crystal's structure and ground state.", "Its volume ends 8% smaller than in the measured structure from which it began."], "on_the_method": {"known_error": "In our tests on ten ionic halides to which it gave 4 to 6 eV, HSE06 was 1.1 to 2.6 eV narrower than the measured band gap."}}, "run_times": {"this_property": ["HSE06 single point with band energies (69 atoms, 18 k-points, bands at 3 k-points): 62 s on 32 vCPUs (AMD EPYC).", "r²SCAN single point, 2 runs (69 atoms): 12 s (18 k-points) and 17 s (75 k-points) on 16 vCPUs (AMD EPYC).", "r²SCAN single point with band energies, 3 runs (69 atoms, 18 k-points): from 33 s (bands at 21 k-points) to 1.9 min (bands at 37 k-points) on 16 vCPUs, summing to 3.1 min.", "r²SCAN+SOC single point with band energies (69 atoms, 18 k-points, with a search for the band edges over many further k-points): 2.7 min on 16 vCPUs (AMD EPYC).", "Together these used 2.2 vCPU-hours.", "Of these, the runs added for a study of the band edges with spin–orbit coupling (methods run: r²SCAN, r²SCAN+SOC) used 1.7 vCPU-hours.", "A calculation may also rest on runs that weren't added for it."]}}